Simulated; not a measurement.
{"property": "core-level binding energies and their shifts (XPS)", "surface": "β-Si₃N₄(0001) with 6.0 NH₂ and 6.0 NH per nm²", "species": "NbCl5 (niobium pentachloride), adsorbed whole. Its Nb is bonded to 1 N of the surface. It accepts 5 hydrogen bonds. Within the slab 1 N–H bond opened and 1 N–H bond formed.", "structure_from": "r²SCAN+rVV10 in our DFT code relaxed it, after a search with a learned potential. It's the lowest structure found in which the adsorbate stays whole, and its reactions, which may lead lower, weren't searched for. In that functional it lies at -1.56 eV from the clean slab and the free adsorbate.", "series": ["Core levels after adsorption of the compounds MCl5 on β-Si₃N₄(0001) with 6.0 NH₂ and 6.0 NH per nm², changing the central atom M", "Core levels after adsorption of NbCl5 on the metals, nitrides and oxides that meet in selective deposition, changing the surface"], "slab": "The slab was cut from the bulk crystal, with five atomic planes. Its lowest layers are held at the bulk's places, and their cut bonds are capped with H. Its top was annealed with the learned potential PET-MAD-S 1.6, and r²SCAN+rVV10 then chose among several forms. Here its cell has 45 Si, 69 N, 45 H, Nb and 5 Cl in all, on 1.50 nm², which makes 0.67 of the added species per nm². The crystal's own narrow channels run straight through the slab, to its held back.", "definition": "A binding energy is the energy that takes one electron out of that atom's core shell, with the other electrons relaxed and the nuclei held, as in the main line of an X-ray photoelectron spectrum (XPS). It counts from the clean face's vacuum level, with the substrate's own lines held where they are on the clean face, as spectra are aligned in practice. A measured spectrum counts from the sample's Fermi level, and so lies several eV lower, so it's the distances between the lines here, the substrate's included, that compare with one. A shift is this line less the other, so that a positive one is a higher binding energy. Its initial-state part is the change in the depth of the shell's Kohn–Sham level without a hole, and its final-state part is the rest, which is negative where the hole is better screened. Satellites, multiplets and vibrations are left out.", "method": "Plane-wave PAW DFT in VASP 6.6.1, in r²SCAN, HSE06 and PBEsol, all on that one structure, with a cutoff of 450 eV, real-space projectors, Gaussian smearing of 0.05 eV, the Γ point, and the Coulomb kernel cut off across the vacuum. The PAW files are Si_GW, N_GW, H, Nb_sv and Cl_GW. Each energy is the difference of two self-consistent total energies, with and without the hole (ΔSCF). The hole is spherical and has no spin, and the rest of the core is frozen. The runs have no spin. The electron leaves the slab. Our own classical correction turns the thin slab, with a hole in every cell, into a thick solid with one hole. It treats the hole as a charge in a layered dielectric (after Komsa and Pasquarello, Phys. Rev. Lett. 110, 095505, 2013), whose permittivity is the slab's own answer to a field in r²SCAN. With a hole the bands' fillings are held, with few or no empty bands, so VASP's warnings of too few bands and of their order are expected. The energy is minimised until a step gains under 3 meV, or for at most 16 steps (twice, if those still gain over 30), in PBEsol from the ground state's orbitals, and then in each other functional from the last one's. That aims at the state which grows out of the ground state, though where the hole pulls an empty level down, electrons can drift into it. Charges are Bader's, from critic2, and count the hole's own. They're only a rough guide to a shift, since a hole makes its atom's basin swell, and the border between two atoms of one element moves easily. So a species' gain of Bader electrons overstates what the hole draws from the slab, most of all where its atom is bonded to the surface. A bond here is a distance within about 0.4 Å of the sum of two covalent radii.", "scale": "The calculation gives only differences, so each functional is made to match one measured line of each element, which no shift depends on: Nb 3d5/2 at 202.3 eV from the Fermi level in niobium (as given by the X-Ray Data Booklet), with HSE06 made to match r²SCAN on NbCl5 gas instead; Cl 2p3/2 at 207.39 eV in HCl gas (as given by Beach, 1985); N 1s at 405.52 eV in NH3 gas (as given by Jana and Herbert, 2023); Si 2p3/2 at 107.1 eV in SiH4 gas (our estimate from the 107.3 eV that Ozaki et al., 2016 give for Si 2p, which we take for the doublet's centre). ", "known_errors": "Our lab check was on OH, water and small molecules on oxides, half of them on TiO₂. r²SCAN missed 14 measured shifts between two lines of one element in one sample by 0.30 eV on average, or 11% of their mean size (HSE06 by 0.31 eV and PBEsol by 0.29 eV), and by 1.1 at most, and had the right sign in 14 of the 14 of 0.2 eV or more. It missed 4 distances between lines of unlike elements by 0.34 eV on average, or 0.16% (HSE06 by 0.26 eV and PBEsol by 0.53 eV), and by 0.5 at most. That met our own marks. It had no case like this one, with such a species on this sort of substrate, so these values' errors may be larger. A transition metal's own line in a compound is less sure: r²SCAN missed 6 measured shifts of Ti, Cr, Fe and Co between gases by 0.45 eV on average, or 18% (HSE06 by 0.30 eV). The scale of Nb is set in a metallic crystal, and carries over to other materials less well. On such scales r²SCAN's binding energies of gases were off from measurements by -0.1 to +0.1 eV for Sn, -1.2 to -0.3 eV for Ti, -1.1 to -0.3 eV for Cr, +0.3 to +0.4 eV for Fe and +0.2 to +0.9 eV for Co (at most 0.3%), and no other element was tested. A distance between such a line and another element's has that error too, and shifts between like compounds should be surer. On the molecules by which we chose the PAW files, r²SCAN's shifts differed on average from those of all-electron PySCF, whose whole core relaxes, by 0.12 eV for Nb (5%; 2 molecules; 0.08 eV in the final-state part alone), 0.09 eV for Cl (3%; 7 molecules; 0.03 eV in the final-state part alone), 0.04 eV for N (1%; 8 molecules; 0.02 eV in the final-state part alone) and 0.18 eV for Si (7%; 6 molecules; 0.11 eV in the final-state part alone). In tests on a few insulators and semiconductors, a line moved by 0.03 eV on average and 0.16 at most with the holes twice as far apart, at the same coverage (21 holes, in PBEsol); by 0.03 eV on average and 0.10 at most with a thicker slab (9 holes, in PBEsol); by 0.01 eV on average and 0.08 at most with a finer k-mesh (15 holes, in PBEsol); by 0.03 eV on average and 0.13 at most with a cutoff of 600 eV and exact projectors (9 holes, in r²SCAN). Between our thin slabs of one compound, the distance of the substrate's own lines from each other varies by up to about 0.4 eV (0.7 in SrTiO₃). No shift of a surface species from a free molecule was checked against measurements, and such a one also has the error of the face's vacuum level. The lines are for this coverage, and include the field of the species in the other cells. In three PBEsol tests outside metals, a quarter of the coverage moved a line by 0.14 to 0.37 eV, or 14 to 27% of the species' change to the vacuum level. A line also depends on its structure: bonds 0.02 Å shorter moved one molecule's Hf 4f by 0.22 eV.", "substrate": {"about": "Its own lines are of a hole on one atom near the clean slab's middle, which is only 4 Å under its outermost atoms, moved by their initial-state shifts to the mean of that element's atoms there.", "binding_energy_eV": {"Si 2p3/2": {"r²SCAN": 104.67, "HSE06": 104.68, "PBEsol": 104.55}, "N 1s": {"r²SCAN": 400.42, "HSE06": 400.44, "PBEsol": 400.55}}, "standard_deviation_of_those_atoms'_levels_in_r²SCAN_eV": {"Si": 0.05, "N": 0.1}, "electronic_permittivity_in_the_slab's_middle_in_r²SCAN": 4.1, "change_of_the_vacuum_level_from_the_clean_face's_in_r²SCAN_eV": 2.13}, "lines": [{"line": "Nb 3d5/2", "atom": "Nb1", "which_is": "Nb in NbCl5, bonded to 5 Cl, and to N of the surface", "atoms_like_it_with_itself": 1, "bond_lengths_ang": {"Cl": [2.36, 2.36, 2.37, 2.38, 2.49], "surface N": [2.01]}, "height_over_the_clean_face's_outermost_heavy_atom_ang": 2.1, "doubt": "Its energy was slow to settle, probably as electrons drifted into a level that the hole pulls down. So every functional's value may include some or all of that transfer, and a measured line may be split, or lie higher. ", "binding_energy_eV": {"r²SCAN": 210.55, "HSE06": 210.68, "PBEsol": 210.02}, "shifts": [{"from": "free NbCl5's Nb bonded to 5 Cl", "eV": {"r²SCAN": -4.16, "HSE06": -4.03, "PBEsol": -4.11}, "initial-state_part_in_r²SCAN_eV": -2.6, "final-state_part_in_r²SCAN_eV": -1.56}], "in_r²SCAN": {"bader_charge_without_and_with_the_hole_e": [2.47, 2.17], "species'_gain_of_bader_electrons_with_the_hole": 0.56, "correction_for_the_hole's_images_already_included_eV": 2.28}}, {"line": "Cl 2p3/2", "atom": "Cl2", "which_is": "Cl in NbCl5, bonded to Nb", "atoms_like_it_with_itself": 4, "bond_lengths_ang": {"Nb": [2.37]}, "hydrogen_bonds": ["accepted from N, 2.44 Å from the H"], "height_over_the_clean_face's_outermost_heavy_atom_ang": 2.4, "binding_energy_eV": {"r²SCAN": 201.86, "HSE06": 201.9, "PBEsol": 201.9}, "shifts": [{"from": "free NbCl5's Cl bonded to Nb (the mean of 5 such atoms, at 205.83 eV in r²SCAN, which lie from 205.43 to 206.10)", "eV": {"r²SCAN": -3.97, "HSE06": -3.98, "PBEsol": -3.93}, "initial-state_part_in_r²SCAN_eV": -3.01, "final-state_part_in_r²SCAN_eV": -0.96}], "in_r²SCAN": {"bader_charge_without_and_with_the_hole_e": [-0.58, 0.05], "species'_gain_of_bader_electrons_with_the_hole": 0.19, "range_of_the_like_atoms'_initial-state_shifts_from_this_one_eV": [-0.41, 0.07], "correction_for_the_hole's_images_already_included_eV": 2.41}}, {"line": "Cl 2p3/2", "atom": "Cl3", "which_is": "Cl in NbCl5, bonded to Nb", "atoms_like_it_with_itself": 1, "bond_lengths_ang": {"Nb": [2.36]}, "hydrogen_bonds": ["accepted from N, 2.37 Å from the H", "accepted from N, 2.32 Å from the H"], "height_over_the_clean_face's_outermost_heavy_atom_ang": 2.3, "binding_energy_eV": {"r²SCAN": 202.36, "HSE06": 202.39, "PBEsol": 202.39}, "shifts": [{"from": "free NbCl5's Cl bonded to Nb (the mean of 5 such atoms, at 205.83 eV in r²SCAN, which lie from 205.43 to 206.10)", "eV": {"r²SCAN": -3.47, "HSE06": -3.48, "PBEsol": -3.44}, "initial-state_part_in_r²SCAN_eV": -2.51, "final-state_part_in_r²SCAN_eV": -0.96}], "in_r²SCAN": {"bader_charge_without_and_with_the_hole_e": [-0.56, 0.05], "species'_gain_of_bader_electrons_with_the_hole": 0.19, "correction_for_the_hole's_images_already_included_eV": 2.4}}, {"line": "N 1s", "atom": "N4", "which_is": "surface N bonded to H and Si, and to Nb of the species", "atoms_like_it_with_itself": 1, "bond_lengths_ang": {"H": [1.03], "Si": [1.75], "species Nb": [2.01]}, "hydrogen_bonds": ["donated to N, 1.98 Å from the H"], "height_over_the_clean_face's_outermost_heavy_atom_ang": 0.1, "binding_energy_eV": {"r²SCAN": 400.49, "HSE06": 400.56, "PBEsol": 400.59}, "shifts": [{"from": "the substrate's own line", "eV": {"r²SCAN": 0.07, "HSE06": 0.12, "PBEsol": 0.04}, "initial-state_part_in_r²SCAN_eV": 0.4, "final-state_part_in_r²SCAN_eV": -0.33}], "in_r²SCAN": {"bader_charge_without_and_with_the_hole_e": [-1.68, -1.45], "correction_for_the_hole's_images_already_included_eV": 2.29}}, {"line": "N 1s", "atom": "N5", "which_is": "surface N bonded to 3 H and Si", "atoms_like_it_with_itself": 1, "bond_lengths_ang": {"H": [1.02, 1.04, 1.05], "Si": [1.83]}, "hydrogen_bonds": ["donated to Cl, 2.11 Å from the H", "donated to N, 1.76 Å from the H"], "height_over_the_clean_face's_outermost_heavy_atom_ang": 0.0, "binding_energy_eV": {"r²SCAN": 404.37, "HSE06": 404.43, "PBEsol": 404.22}, "shifts": [{"from": "the substrate's own line", "eV": {"r²SCAN": 3.95, "HSE06": 4.0, "PBEsol": 3.67}, "initial-state_part_in_r²SCAN_eV": 2.99, "final-state_part_in_r²SCAN_eV": 0.96}], "in_r²SCAN": {"bader_charge_without_and_with_the_hole_e": [-1.53, -1.45], "correction_for_the_hole's_images_already_included_eV": 2.15}}], "agreement_of_the_functionals": {"shifts_whose_sign_they_agree_on": 4, "shifts_whose_sign_they_disagree_on": 0, "other_shifts_within_0.1_eV_of_zero_in_one_or_more": 1, "their_mean_span": "0.12 eV, or 4% of the shifts' mean size"}, "clean_face's_top_atoms'_binding_energies_in_r²SCAN_eV": ["N bonded to 2 H and Si, 0.0 Å deep: 402.16", "N bonded to H and 2 Si, 1.5 Å deep: 400.95", "N bonded to 3 Si, 1.2 Å deep: 400.59", "N bonded to 3 Si, 2.9 Å deep: 400.64"], "structure": {"about": "In Å, with z along the outward normal. The atoms with lines are numbered, and the rest of the species and the slab's nearest atoms follow.", "cell_ang": [[13.158, 0.0, 0.0], [-6.579, 11.395, 0.0], [0.0, 0.0, 23.0]], "atoms": ["Nb1 0.00 0.00 0.00", "Cl2 -2.35 0.10 0.32", "Cl3 0.04 2.35 0.16", "N4 -0.15 -0.15 -2.00", "N5 -1.97 -3.80 -2.12", "Cl 0.17 -0.37 2.33", "Cl 2.38 0.08 -0.04", "Cl 0.02 -2.48 -0.10", "H -2.33 -4.70 -1.79", "H -0.22 -1.14 -2.25", "H -1.45 -3.34 -1.35", "H -2.79 -3.22 -2.43", "Si -0.56 0.73 -3.45", "Si -0.89 -3.97 -3.59", "H -1.55 3.24 -1.26", "H 1.68 3.24 -1.30", "H -3.41 -0.16 -1.87", "H 3.99 0.43 -1.85", "H 2.22 0.34 -2.80", "H 1.67 -4.23 -1.27", "N -4.10 -2.87 -3.56", "N 0.09 -2.59 -3.57", "N 0.10 2.31 -3.35", "N -2.25 0.92 -3.57", "N 0.11 -5.32 -3.33", "H -4.67 -3.49 -2.97", "N -1.88 -3.88 -4.98", "H 0.87 -2.69 -2.92", "N -0.14 -0.12 -4.93", "H -4.88 -0.61 -1.27", "H 5.11 -0.65 -1.27", "N 4.69 -0.25 -2.10"]}, "run_times": ["the ground state of a slab in VASP, in PBEsol and then r²SCAN and then HSE06, with its answer to a field (165 atoms): 2,818 s on 16 vCPUs (Intel Xeon).", "a core hole of a slab in VASP, in PBEsol and then r²SCAN and then HSE06, 5 runs (165 atoms): 713 to 1,608 s each on 16 vCPUs (AMD EPYC, Intel Xeon)."]}